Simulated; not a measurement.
{"formula": "Cs3K2CuP2", "space_group": "R-3m", "property": "electric field gradients and quadrupole couplings", "method": {"name": "r²SCAN+rVV10", "program": "dft", "known_error": "In our tests on 74 crystals, 83 quadrupole couplings of various elements lay typically 10% from the measured ones, and within 25% four times in five, though small ones can be far off."}, "notes": ["The gradients are for atoms at rest. Vzz is the tensor's principal value of largest size. A coupling is the size of eQVzz/h, for the isotope's tabulated quadrupole moment Q (Stone, IAEA, INDC(NDS)-0833, 2021). A site's number counts its element's sites in the structure's order.", "The remaining notes are on the crystal's structure and ground state.", "The gap in r²SCAN+rVV10 is typically 20 to 30% too narrow, by our tests."], "structure": {"cell": {"a": 5.884, "c": 25.954}, "sites": [["Cs", "3a", 0, 0, 0], ["Cs", "6c", 0, 0, 0.1406], ["K", "6c", 0, 0, 0.2862], ["Cu", "3b", 0, 0, 0.5], ["P", "6c", 0, 0, 0.414]], "relaxed_in": "r²SCAN+rVV10", "starting_structure": "a guess, made by putting other elements into another crystal's structure, and relaxing or resizing it with learned potentials"}, "values": {"sites": {"Cs1": {"Vzz_1e21_V_per_m2": 2.32, "asymmetry": 0.0, "isotope": "133Cs", "quadrupole_coupling_size_MHz": 0.192, "highest_NQR_line_MHz": 0.041}, "Cs2": {"Vzz_1e21_V_per_m2": 10.5, "asymmetry": 0.0, "isotope": "133Cs", "quadrupole_coupling_size_MHz": 0.867, "highest_NQR_line_MHz": 0.186}, "K": {"Vzz_1e21_V_per_m2": 0.31, "asymmetry": 0.0, "isotope": "39K", "quadrupole_coupling_size_MHz": 0.445, "highest_NQR_line_MHz": 0.222}, "Cu": {"Vzz_1e21_V_per_m2": -11.5, "asymmetry": 0.0, "Vzz_axis": "along c (towards a neighbouring P)", "isotope": "63Cu", "quadrupole_coupling_size_MHz": 61.4, "highest_NQR_line_MHz": 30.7}, "P": {"Vzz_1e21_V_per_m2": -0.66, "asymmetry": 0.0}}}, "ground_state": {"method": "r²SCAN+rVV10", "program": "dft", "energy_above_hull_meV_per_atom": 0, "magnetic_order": "none"}, "notes_on_the_results": {"notes": ["By Löwdin's projections, Cu's d orbitals hold 9.74 electrons, and dxy + dx²−y² − (dxz + dyz)/2 − dz² is +0.13, with z along the axis of Vzz. These counts move charge from anions to cations, so they compare only between sites with like neighbours, and to about 0.03 electron. A positive imbalance makes Vzz more positive, but uneven p orbitals, which aren't counted, often outweigh it."]}, "run_times": {"this_property": ["r²SCAN+rVV10 single point with electric field gradients (8 atoms, 196 k-points): 32 s on 4 vCPUs (Intel Xeon).", "r²SCAN+rVV10 single point (8 atoms, 196 k-points): 31 s on 4 vCPUs (Intel Xeon).", "Together these used 4.2 vCPU-minutes."]}}